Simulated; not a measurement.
{"formula": "EuMn7O12", "space_group": "Im-3", "property": "electric field gradients and quadrupole couplings", "method": {"name": "r²SCAN+U (U = 1.7 eV on Mn)", "program": "dft", "known_error": "In our tests on 74 crystals, none a known magnet or with a U, 83 quadrupole couplings lay typically 10% from the measured ones, but small ones can be far off, and in four salts with nearly degenerate d orbitals Fe's Mössbauer splittings were mostly 1.6 to 3 times too large."}, "notes": ["The gradients are for atoms at rest. Vzz is the tensor's principal value of largest size. A coupling is the size of eQVzz/h, for the isotope's tabulated quadrupole moment Q (Stone, IAEA, INDC(NDS)-0833, 2021). A site's number counts its element's sites in the structure's order.", "Spin–orbit coupling is left out, which can move the gradients at and beside Eu. In our tests it moved some heavy elements' by next to nothing, and Bi's in Bi₂Se₃ by over half.", "The remaining notes are on the crystal's structure and ground state.", "r²SCAN puts Eu's filled 4f levels too high, which narrows the gap of a compound of divalent Eu or closes it, and its volume can be 5% too small. It also binds trivalent Eu too weakly, by about 0.6 eV for each Eu atom beyond its usual error, in our test against measurement.", "r²SCAN+U can choose the wrong magnetic order, or give one to a crystal that really has none."], "caution": "Some of these results are doubtful; see the notes after them.", "values": {"sites": {"Eu": {"Vzz_1e21_V_per_m2": null}, "Mn1": {"Vzz_1e21_V_per_m2": 10.3, "asymmetry": 0.25, "Vzz_axis": "along ⟨100⟩", "isotope": "55Mn", "quadrupole_coupling_size_MHz": 81.9, "highest_NQR_line_MHz": 24.3}, "Mn2": {"Vzz_1e21_V_per_m2": -0.18, "asymmetry": 0.54, "Vzz_axis": "at 49° to its shortest bond (to O)", "isotope": "55Mn", "quadrupole_coupling_size_MHz": 1.42, "highest_NQR_line_MHz": 0.405}, "O": {"Vzz_1e21_V_per_m2": -7.3, "asymmetry": 0.53, "isotope": "17O", "quadrupole_coupling_size_MHz": 4.52, "highest_NQR_line_MHz": 1.29}}}, "structure": {"cell": {"a": 7.443}, "sites": [["Eu", "2a", 0, 0, 0], ["Mn", "6b", 0, 0.5, 0.5], ["Mn", "8c", 0.25, 0.25, 0.25], ["O", "24g", 0, 0.1767, 0.3087]], "relaxed_in": "r²SCAN+U (U = 1.7 eV on Mn)", "starting_structure": "a calculated one from the Open Quantum Materials Database"}, "ground_state": {"method": "r²SCAN+U", "program": "dft", "energy_above_hull_meV_per_atom": 6, "magnetic_order": "ferromagnetic", "kind_of_order_is_decided_in_this_method": false}, "notes_on_the_results": {"notes": ["In 10²¹ V/m², Vzz comes out as −3.73 (asymmetry 0.85) at Eu. That isn't given as a value, since the f shell isn't half full, and this calculation can't be relied on for which of its orbitals are filled.", "At Mn2, a coarser mesh of k-points changes the gradient by 16%.", "By Löwdin's projections, Mn1's d orbitals hold 5.02 electrons, and dxy + dx²−y² − (dxz + dyz)/2 − dz² is −0.21, with z along the axis of Vzz; Mn2's d orbitals hold 5.03 electrons, and dxy + dx²−y² − (dxz + dyz)/2 − dz² is −0.02, with z along the axis of Vzz. These counts move charge from anions to cations, so they compare only between sites with like neighbours, and to about 0.03 electron. A positive imbalance makes Vzz more positive, but uneven p orbitals, which aren't counted, often outweigh it.", "At O, a coarser mesh of k-points may change the gradient by up to a quarter, or by 0.04 × 10²¹ V/m² where it is small.", "The gradients are those of the magnetic state, whose order, uneven filling of the orbitals or slight distortion can give a site a gradient or an asymmetry that the structure's symmetry forbids. Where it makes a site's atoms differ, the largest is given. Vzz runs from +10.0 to +10.3 at Mn1 and from −7.30 to −7.05 at O. An NQR line leaves out the hyperfine field of that order, which would split it.", "Where the asymmetry is near 1, Vzz's sign and axis say little.", "The remaining notes are on the crystal's structure and ground state.", "Its Eu has a moment of about 6 μB, which marks it as trivalent, or nearly so. The real trivalent ion has no moment in its ground state, since its orbital moment, which is left out here, cancels its spin. r²SCAN+U also puts its one empty majority-spin 4f level at or just above the Fermi level, which closes any real gap or makes it far too narrow.", "The magnetic order is undecided, since the states that were compared may fill their orbitals differently.", "The electrons with a U may settle in several states, and this is the lowest that a search found in this cell.", "The crystal comes out as a metal with its U, which suits insulators: a U favours moments, and an order of charges or orbitals that would open a gap can be missed."]}, "run_times": {"this_property": ["r²SCAN+U single point with electric field gradients, 2 runs (20 atoms, spin-polarised): 91 s (500 k-points) and 3.4 min (864 k-points) on 16 vCPUs (AMD EPYC).", "r²SCAN+U single point (20 atoms, 8×8×8 k-mesh, spin-polarised): 2.3 min on 16 vCPUs (AMD EPYC).", "Together these used 1.9 vCPU-hours."]}}